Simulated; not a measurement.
{"formula": "Cs2HgCl4", "space_group": "Pnma", "property": "relaxed structure and ground state", "method": {"name": "r²SCAN+D3", "program": "dft", "in_general": "The crystal is relaxed with density functional theory in a plane-wave PAW code, using r²SCAN+D3, with spin. That is r²SCAN, a meta-GGA functional, with the D3(BJ) correction for dispersion forces. DFT starts from a learned potential's guess (PET-MAD or PET-OMat) where that lies near the starting structure, and from the starting structure too where the guess goes far. A few collinear magnetic orders are tried wherever a moment survives, and the relaxation keeps the starting symmetry unless such an order lowers it. All this is at 0 K, for perfectly ordered crystals, without zero-point energy, spin–orbit coupling or a Hubbard U. D3 adds an attraction between pairs of atoms, whose strength goes by their elements and their numbers of neighbours. It is used with Becke–Johnson damping and without its three-body term. D4 has one, but its pair terms differ too, since they depend on charges and have other fitted numbers. In the binding between layers, chains or molecules, that difference outweighed the triples in about half of 38 crystals that we compared. For some elements the pairs' strength can change abruptly with the number of neighbours, which put steps of up to 75 meV per atom in the energies of their measured crystals as we scaled the cells. Such steps turned up with Cr, Mn, Fe, Co, Ni, Ge, Mo, Tc, Ru, Pd, In, Sn, W, Re, Tl and Pb, though seldom with some of them."}, "values": {"volume_Å3_per_atom": 35.22, "density_g_per_cm3": 4.1, "formation_energy_eV_per_atom": -1.723, "band_gap_eV": 3.41, "least_direct_gap_eV": 3.41, "magnetic_order": "none"}, "structure": {"cell": {"a": 9.897, "b": 7.476, "c": 13.33}, "sites": [["Cs", "4c", 0.0182, 0.25, 0.174], ["Cs", "4c", 0.3847, 0.25, 0.9184], ["Hg", "4c", 0.2881, 0.25, 0.5764], ["Cl", "4c", 0.0354, 0.25, 0.9073], ["Cl", "4c", 0.1791, 0.25, 0.4046], ["Cl", "8d", 0.1734, 0.5153, 0.6534]], "relaxed_in": "r²SCAN+D3", "starting_structure": "a calculated one from the Materials Project", "before_relaxation": {"space_group": "Pnma", "cell": {"a": 9.948, "b": 7.573, "c": 13.672}, "sites": [["Cs", "4c", 0.0157, 0.25, 0.1773], ["Cs", "4c", 0.3851, 0.25, 0.9252], ["Hg", "4c", 0.2881, 0.25, 0.5756], ["Cl", "4c", 0.0354, 0.25, 0.9144], ["Cl", "4c", 0.1788, 0.25, 0.4069], ["Cl", "8d", 0.1754, 0.5139, 0.6519]]}}, "notes_on_the_results": {"notes": ["Relaxed Cs₂HgCl₄: space group Pnma, 28 atoms in the primitive cell, 35.22 Å³ per atom, 4.10 g/cm³", "Neighbours: Cs1 has 9 Cl at 3.46 to 3.93 Å. Cs2 has 8 Cl at 3.46 to 3.80 Å. Hg has 4 Cl (1 at 2.46, 2 at 2.51 and 1 at 2.53 Å) [HgCl₄ tetrahedron, angles 100 to 120°]. Cl1 has 1 Hg at 2.46 Å and 4 Cs (1 at 3.46, 1 at 3.56 and 2 at 3.93 Å). Cl2 has 1 Hg at 2.53 Å and 5 Cs at 3.46 to 3.80 Å. Cl3 has 1 Hg at 2.51 Å and 4 Cs at 3.46 to 3.64 Å. The shortest Cs–Hg distance is 3.99 Å.", "Formation energy: −1.723 eV per atom, from bcc Cs (space group Im-3m), solid Hg (space group R-3m) and Cl₂ molecules.", "Magnetism: no moments survive from a start with parallel spins.", "Band gap (r²SCAN+D3): 3.41 eV, direct, at Γ."]}, "run_times": {"this_calculation": ["The learned potential PET-MAD, first guess at the structure, which DFT may not use (28 atoms): 12 s on 4 vCPUs (AMD EPYC).", "r²SCAN+D3 single point (28 atoms, 12 k-points, spin-polarised): 1.8 min on 4 vCPUs (Intel Xeon).", "r²SCAN+D3 relaxation, 2 runs (28 atoms): 17 s (54 k-points, 2 steps) and 18 s (12 k-points, 6 steps) on 16 vCPUs.", "r²SCAN+D3 single point with band energies (28 atoms, 12 k-points, bands at 47 k-points): 35 s on 16 vCPUs (AMD EPYC).", "r²SCAN+D3 single point with band energies (28 atoms, 12 k-points, bands at 4 k-points): 47 s on 4 vCPUs (Intel Xeon).", "s-dftd3, D3 dispersion energies at several volumes (28 atoms): 1 s on 4 vCPUs (AMD EPYC).", "Together these used 30 vCPU-minutes."]}}